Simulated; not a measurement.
{"formula": "BaSeF6", "space_group": "R-3m", "property": "spin–orbit splittings at the band edges", "method": {"name": "r²SCAN with spin–orbit coupling", "program": "dft", "known_error": "In our tests on 11 semiconductors with no atom heavier than tellurium, r²SCAN's split-off energies were typically 5% under the measured ones (in Carrier and Wei, arXiv:cond-mat/0403409), while its gaps are usually too narrow, and its spin splittings have had only one test against measurement (Sakano et al., arXiv:1205.3005)."}, "notes": ["The bands, and so the gap, were made self-consistent with spin–orbit coupling, with no atom moved.", "The crystal has an inversion, which with time reversal keeps every level twofold, so no band's spins are split.", "Coordinates of k are in the reciprocal axes of the conventional cell.", "The remaining notes are on the crystal's structure and ground state.", "The gap of a halide in r²SCAN is typically 25 to 35% too narrow, by our tests."], "values": {"r²SCAN_gap_without_the_coupling_eV": 4.46, "r²SCAN_gap_with_the_coupling_eV": 4.38, "valence_top_at": "near k = (0, 0, 0.81)", "conduction_bottom_at": "zone-boundary point k = (0.5, 0, 0.5)", "valence_spin_splitting_meV": 0, "valence_spin_splitting_coefficient_α_eV_Å": 0, "conduction_spin_splitting_meV": 0, "conduction_spin_splitting_coefficient_α_eV_Å": 0}, "structure": {"cell": {"a": 7.506, "c": 7.316}, "sites": [["Ba", "3a", 0, 0, 0], ["Se", "3b", 0, 0, 0.5], ["F", "18h", 0.1176, 0.8824, 0.6639]], "relaxed_in": "r²SCAN", "starting_structure": "a calculated one from the Alexandria database"}, "ground_state": {"method": "r²SCAN", "program": "dft", "energy_above_hull_meV_per_atom": 44, "magnetic_order": "none"}, "notes_on_the_results": {"notes": ["Without the coupling, neither edge is a threefold level that lies clear of the other bands, so no split-off energy is given."]}, "run_times": {"this_property": ["r²SCAN+SOC single point with band energies (8 atoms, 100 k-points, with a search for the band edges over many further k-points): 14 s on 16 vCPUs (AMD EPYC)."]}}